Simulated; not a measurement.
{"formula": "K2ZnGeO4", "space_group": "Pca2_1", "property": "relaxed structure and formation energy", "method": {"name": "r²SCAN", "program": "dft", "known_error": "On oxides and halides in our tests, it missed measured formation enthalpies by 0.07 eV per atom and volumes by 1% on average. Its competing phases and elements may have used any of our builds. Put on one zero, their energies agreed within 0.13 meV per atom in nine of ten, but about one magnetic run in fifty ended in another state."}, "notes": ["A learned potential took the relaxation's first steps, and DFT finished it. No distortion of lower symmetry was looked for, except any that an order of spins or orbitals brings, so the crystal may be unstable against one.", "The hull is built from a list of measured and predicted phases of these elements, in the same method. Most of those were relaxed by a learned potential and then loosely by DFT, which in a few left the potential's cell as it was.", "A label such as K1 counts that element's sites, in the structure's order.", "The formation energy is relative to bcc K, hcp Zn, diamond Ge and O₂ molecules.", "Our list of phases has no other structure of this formula, so none was compared.", "The gap in r²SCAN is typically 20 to 30% too narrow, by our tests."], "structure": {"cell": {"a": 11.063, "b": 5.513, "c": 15.9}, "sites": [["K", "4a", 0.0171, 0.0078, 0], ["K", "4a", 0.0191, 0.5052, 0.3776], ["K", "4a", 0.2321, 0.0542, 0.6238], ["K", "4a", 0.2356, 0.5541, 0.7573], ["Zn", "4a", 0.0092, 0.0111, 0.2504], ["Zn", "4a", 0.2391, 0.5379, 0.5038], ["Ge", "4a", 0.009, 0.5132, 0.1283], ["Ge", "4a", 0.235, 0.0351, 0.8741], ["O", "4a", 0.0151, 0.7972, 0.6482], ["O", "4a", 0.0272, 0.3253, 0.7207], ["O", "4a", 0.084, 0.4025, 0.5431], ["O", "4a", 0.0988, 0.8957, 0.8424], ["O", "4a", 0.1604, 0.584, 0.1028], ["O", "4a", 0.1751, 0.0842, 0.2846], ["O", "4a", 0.195, 0.8434, 0.448], ["O", "4a", 0.1965, 0.3152, 0.92]], "relaxed_in": "r²SCAN", "before_relaxation": {"source": "a calculated one from the Materials Project", "space_group": "Pca2_1", "cell": {"a": 11.293, "b": 5.629, "c": 16.05}, "sites": [["K", "4a", 0.0136, 0.0085, 0], ["K", "4a", 0.0151, 0.506, 0.3793], ["K", "4a", 0.2321, 0.0463, 0.6252], ["K", "4a", 0.2348, 0.5447, 0.7579], ["Zn", "4a", 0.0101, 0.0137, 0.2512], ["Zn", "4a", 0.2391, 0.5302, 0.5049], ["Ge", "4a", 0.0098, 0.5165, 0.1293], ["Ge", "4a", 0.2355, 0.0269, 0.8751], ["O", "4a", 0.0131, 0.7922, 0.6485], ["O", "4a", 0.0253, 0.3228, 0.7223], ["O", "4a", 0.0844, 0.3973, 0.5451], ["O", "4a", 0.101, 0.889, 0.8416], ["O", "4a", 0.1597, 0.5897, 0.1033], ["O", "4a", 0.1749, 0.0902, 0.2865], ["O", "4a", 0.1925, 0.8279, 0.4451], ["O", "4a", 0.1936, 0.2968, 0.9254]]}}, "values": {"formation_energy_eV_per_atom": -1.882, "energy_above_hull_meV_per_atom": 0, "cohesive_energy_eV_per_atom": 4.18, "band_gap_eV": 3.63, "gap_is_direct": false, "least_direct_gap_eV": 3.68, "density_g_per_cm3": 3.84, "volume_Å3_per_atom": 15.15, "magnetic_order": "none", "dimensions_of_bonding": 3, "is_polar": true, "nearest_neighbours_Å": {"Ge–O": 1.76, "Zn–O": 1.94, "K–O": 2.61}, "neighbours": {"K1": "6 O (5 at 2.61 to 2.90 and 1 at 3.26 Å) and 1 Ge at 3.14 Å [2 more O at 3.41 to 3.51 Å]", "K2": "6 O at 2.63 to 3.25 Å and 1 Zn at 3.16 Å [1 more O at 3.38 Å]", "K3": "8 O at 2.76 to 3.26 Å [1 more O at 3.63 Å]", "K4": "8 O at 2.69 to 3.35 Å, 1 Ge at 3.24 Å and 4 K (1 at 3.33, 1 at 3.42 and 2 at 3.48 Å) [1 more O at 3.51 Å]", "Zn1 and Zn2": "4 O at 1.94 to 1.97 Å [ZnO₄ tetrahedron, angles 104 to 117°]", "Ge1 and Ge2": "4 O at 1.76 to 1.77 Å [GeO₄ tetrahedron, angles 107 to 114°]", "O1 and O2": "1 Ge at 1.76 Å, 1 Zn at 1.96 Å (Ge–O–Zn 129 to 131°) and 4 K (2 at 2.61 to 2.81 and 2 at 3.12 to 3.35 Å)", "O3, O4, O7 and O8": "1 Ge at 1.76 Å, 1 Zn at 1.95 to 1.97 Å (Ge–O–Zn 128 to 138°) and 3 K at 2.61 to 3.06 Å", "O5 and O6": "1 Ge at 1.76 to 1.77 Å, 1 Zn at 1.94 to 1.96 Å (Ge–O–Zn 134 to 136°) and 4 K at 2.72 to 3.26 Å"}, "shortest_distances_of_other_pairs_Å": {"Zn–Ge": 3.35}, "lowest_mixture_of_other_formulas": [{"formula": "K2GeO3", "space_group": "Cmce", "share_of_atoms": 0.75, "formation_energy_eV_per_atom": -1.932, "structure_is_by_analogy": true}, {"formula": "ZnO", "space_group": "P6_3mc", "share_of_atoms": 0.25, "formation_energy_eV_per_atom": -1.636, "structure_is_from": "the Materials Project"}], "energy_above_that_mixture_meV_per_atom": -24}, "notes_on_the_results": {"notes": ["Through its 4 O, each Zn shares corners with 4 Ge. Through its 4 O, each Ge shares corners with 4 Zn. That count leaves out K.", "The relaxed crystal is itself among the listed phases, one from the Materials Project, and the Materials Project or the COD lists a sample in its space group.", "No moments survive from a start with parallel spins.", "The band gap is indirect, from the zone-boundary point k = (0, 0.5, 0) to Γ. The least direct gap lies at Γ. Here k is in the reciprocal axes of the conventional cell."]}, "run_times": {"relaxation_and_ground_state": ["The learned potential PET-MAD, first guess at the structure, which DFT may not use (64 atoms): 13 s on 4 vCPUs (Intel Xeon).", "r²SCAN single point, 2 runs (64 atoms): 98 s (8 k-points, spin-polarised) and 1.8 min (48 k-points) on 4 vCPUs (Intel Xeon).", "r²SCAN relaxation (64 atoms, 8 k-points, 4 steps): 86 s on 4 vCPUs (Intel Xeon 6975P-C).", "r²SCAN single point with band energies, 2 runs (64 atoms, 8 k-points): 22 s (bands at 15 k-points) and 36 s (bands at 39 k-points) on 16 vCPUs (AMD EPYC).", "Together these used 36 vCPU-minutes."]}}